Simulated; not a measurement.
{"material": "amorphous Hf₅₆Zr₂₀La₁₉Y₅ oxide", "nominal_atomic_percent": {"Hf": 19.44, "La": 6.6, "O": 65.28, "Y": 1.74, "Zr": 6.94}, "how_its_cells_were_made": "The learned potential PET-MAD-S 1.6 cooled 6 melts of about 99 atoms (starting temperature 4200 to 4500 K) at 95 to 840 K/ps, with its pressure corrected to DFT's, to 45% of their starting temperature, and then to 300 K in a few ps. VASP, in r²SCAN+rVV10 without spin, then relaxed each glass's atoms and volume at 0 K. Springs kept the hot anions from pairing. So fast a quench leaves more disorder than a real glass has, and the composition may really crystallise or unmix.", "cell": "Number 6 of 6. One cell's values scatter about the glass's.", "atoms_in_the_cell": {"Hf": 19, "La": 7, "O": 65, "Y": 3, "Zr": 6}, "structure": {"method": "A learned potential's quench, last relaxed in r²SCAN+rVV10 by our DFT code.", "cubic_cell_side_angstrom": 11.073, "positions_angstrom": {"Hf": [[2.6, 4.4, 3.96], [0.8, 9.05, 3.33], [7.28, 8.38, 6.76], [4.82, 5.49, 6.27], [4.74, 2.09, 1.73], [4.8, 5.49, 1.11], [6.34, 8.13, 1.12], [7.48, 6.49, 3.93], [2.52, 1.15, 9.38], [10.51, 6.38, 5.3], [10.27, 0.88, 3.57], [4.42, 7.96, 3.92], [10.34, 4.15, 2.81], [1.01, 9.54, 10.11], [11.03, 6.62, 8.96], [9.59, 8.73, 1.26], [8.08, 5.44, 7.75], [8.87, 9.08, 9.27], [9.97, 2.84, 6.27]], "La": [[8.39, 5.1, 11.04], [6.3, 10.83, 3.94], [4.3, 7.45, 9.34], [0.45, 10.18, 6.63], [1.52, 6.77, 1.08], [5.29, 3.26, 9.4], [9.99, 1.51, 10.07]], "O": [[10.91, 8.7, 8.55], [1.7, 7.63, 9.93], [0.7, 3.13, 6.85], [5.59, 3.75, 6.94], [3.65, 2.11, 0.03], [10.18, 10.1, 10.71], [3.98, 5.04, 10.42], [5.19, 9.33, 10.92], [6.44, 10.25, 6.29], [0.26, 8.26, 5.1], [8.36, 0.52, 3.11], [8.2, 2.64, 10.91], [3.55, 5.92, 7.71], [9.99, 7.41, 10.76], [0.23, 4.66, 1.11], [9.35, 5.7, 3.73], [9.31, 4.75, 6.29], [2.99, 4.88, 1.93], [8.04, 7.86, 2.33], [10.85, 7.56, 2.4], [1.13, 10.95, 4.12], [10.02, 0.69, 5.69], [1.58, 2.61, 3.79], [1.12, 2.0, 10.47], [2.64, 8.33, 3.0], [8.6, 7.24, 5.58], [8.65, 7.28, 8.27], [5.75, 6.63, 2.64], [10.09, 2.05, 1.86], [7.59, 2.08, 5.63], [9.97, 2.82, 4.25], [9.21, 2.17, 7.97], [7.82, 9.18, 0.12], [7.06, 4.62, 9.19], [10.29, 10.1, 2.58], [3.77, 6.18, 4.61], [2.79, 10.52, 10.41], [3.75, 0.49, 2.67], [4.1, 9.59, 5.02], [6.28, 7.94, 4.91], [3.92, 7.4, 0.82], [1.26, 9.24, 1.06], [1.24, 5.11, 9.44], [0.73, 5.23, 4.09], [6.28, 6.58, 7.27], [9.64, 5.13, 9.08], [2.96, 3.03, 8.68], [3.64, 9.14, 7.89], [6.36, 6.48, 0.03], [3.17, 4.08, 5.87], [6.16, 0.88, 0.71], [4.82, 1.19, 5.31], [5.77, 3.72, 1.01], [8.11, 0.04, 9.3], [6.35, 2.05, 3.1], [0.52, 6.11, 7.05], [5.32, 9.23, 2.52], [6.4, 4.97, 4.75], [2.57, 0.48, 6.46], [6.72, 9.02, 8.71], [0.89, 0.09, 8.74], [8.93, 9.63, 7.19], [4.11, 3.01, 3.55], [5.0, 0.67, 8.73], [8.39, 4.1, 2.12]], "Y": [[3.47, 9.75, 1.28], [2.06, 3.83, 11.01], [8.07, 0.53, 7.08]], "Zr": [[2.85, 1.2, 4.43], [6.25, 10.75, 10.04], [5.96, 2.92, 5.03], [1.98, 4.47, 7.58], [4.34, 10.57, 6.82], [7.94, 2.16, 1.76]]}}, "density": {"method": "The volume that VASP's r²SCAN+rVV10 gave after the learned potential's quench.", "known_error": "It was 4% from the measured density (root mean square) in 45 oxide glasses and dense films.", "g_per_cm3": 7.6}, "thermal_conductivity": {"method": "Calculated by the harmonic theory of Allen and Feldman, in r²SCAN+rVV10 without spin, by our plane-wave PAW DFT code. That relaxed the cell's atoms again at its volume, to 0.003 eV/Å, and found its force constants by perturbation theory, at 500 eV and Γ. They were interpolated to 4×4×4 wavevectors, with the long-ranged forces of the Born charges. A mode's diffusivity sums its couplings to the others by the heat flux, and we gave that sum's delta function a Gaussian's standard deviation of 1 meV, which is four spacings of the lower half of the modes. The modes have Bose–Einstein statistics, and the structure is frozen at every temperature. Anharmonicity, the long free paths of sound waves, any electrons' heat and a film's interfaces are left out.", "known_error": "It usually reads low, and it failed its check on films. For about 55 bulk oxide glasses at room temperature, it gave a median 0.8 of the measured value, and 0.65 to 1.1 for eight in ten. About a quarter of those were measured as diffusivities, which we multiplied by our own heat capacities. For 19 oxide and nitride films the median was 0.8 too, but that range was 0.5 to 1.6, and it predicted the changes between one laboratory's films no better than assuming none. In–Zn and In–Ga–Zn oxides read 0.45 to 0.75, and no oxide of Hf or Zr could be checked. Other temperatures are nearly unchecked, and the cold values can be much lower still, as Si₃N₄'s was at 100 K.", "cautions": ["Some of these results are doubtful; see the notes after them."], "at_300_k_w_per_m_k": 0.815, "along_x_y_and_z_at_300_k_w_per_m_k": [0.821, 0.803, 0.82], "by_temperature_w_per_m_k": {"100 K": 0.42, "150 K": 0.572, "200 K": 0.683, "250 K": 0.76, "300 K": 0.815, "400 K": 0.881, "500 K": 0.917, "600 K": 0.938}, "notes_on_the_results": {"cautions": ["In this cell, some interpolated modes away from Γ are imaginary, and are left out."]}}, "dielectric_response": {"method": "Perturbation theory in r²SCAN+rVV10 by our DFT code, on a shifted 2×2×2 mesh, with the ions' part from the harmonic modes at Γ. One soft mode can dominate that part in a cell.", "known_error": "These weren't themselves checked against measurements. In 356 oxide cells both constants were a median 2% above those of a method in VASP, whose static constant erred by about 25% against measured oxides. That one was 1.6 to 1.8 times too high for five of nine films with much La or Zr, and only 0.4 to 0.6 of the four highest measured constants, those of Nb₂O₅, SrTa₂O₆, LaLuO₃ and a bismuth borate.", "electronic_dielectric_constant": 4.28, "static_dielectric_constant": 21.3, "mean_born_charges_e": {"Hf": 4.9, "La": 4.26, "O": -2.53, "Y": 3.84, "Zr": 5.02}}, "notes_on_the_results": {"remarks": ["1 of the 6 melts showed Bragg peaks at first, and ended amorphous only when cooled again, faster."]}, "run_times": ["r²SCAN+rVV10 relaxation, perturbation theory with a field and Allen–Feldman sums in our DFT code (100 atoms): 950 s on 16 vCPUs (AMD EPYC)."]}